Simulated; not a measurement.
{"formula": "Ga2Sn2S5", "space_group": "Pna2_1", "property": "the gap, split-off energies, and Rashba and valley splittings of an insulator", "method": {"name": "a study of the band edges with spin–orbit coupling, starting from the crystal as relaxed in r²SCAN", "program": "dft", "settings": {"functional": "r2SCAN"}, "run_in": "r²SCAN with spin–orbit coupling", "as_run": ["The DFT code calculated the crystal again in r²SCAN with spin–orbit coupling, self-consistently and with no atom moved."], "in_general": "The DFT code finds the band edges self-consistently with spin–orbit coupling, on the ground state's structure. A Rashba or other linear coefficient is half the slope at which the spins' branches part, from where time reversal joins them. In r²SCAN, split-off energies lie typically 5% under the measurements in Carrier and Wei (arXiv:cond-mat/0403409). One giant Rashba splitting matches Sakano's photoemission (arXiv:1205.3005). The gaps are too narrow. The DFT code gives the levels and spins. Our own scripts take their differences and slopes, and take the crystal field out of a split-off energy by Hopfield's model."}, "notes": ["The DFT code calculated the crystal again in r²SCAN with spin–orbit coupling, self-consistently and with no atom moved."], "values": {"band_gap_with_spin–orbit_coupling_in_r²SCAN_in_eV": 1.92, "split-off_energy_of_the_valence_edge_in_r²SCAN_in_eV": null, "spin_splitting_at_the_valence_edge_in_r²SCAN_in_meV": 1, "linear_coefficient_of_the_valence_edge's_spin_splitting_in_r²SCAN_in_eV_Å": null, "share_of_Rashba's_pattern_in_the_valence_edge's_spins_in_r²SCAN_in_%": null, "share_of_the_valence_edge's_spins_on_one_axis_in_r²SCAN_in_%": null, "overall_share_of_the_valence_edge's_spins_on_one_axis_in_r²SCAN_in_%": null, "split-off_energy_of_the_conduction_edge_in_r²SCAN_in_eV": null, "spin_splitting_at_the_conduction_edge_in_r²SCAN_in_meV": 58, "linear_coefficient_of_the_conduction_edge's_spin_splitting_in_r²SCAN_in_eV_Å": null, "share_of_Rashba's_pattern_in_the_conduction_edge's_spins_in_r²SCAN_in_%": null, "share_of_the_conduction_edge's_spins_on_one_axis_in_r²SCAN_in_%": null, "overall_share_of_the_conduction_edge's_spins_on_one_axis_in_r²SCAN_in_%": null, "valley_splitting_of_the_valence_edge_in_r²SCAN_in_meV": 0}, "structure": {"cell": {"a": 12.554, "b": 6.328, "c": 10.973}, "sites": [["Ga", "4a", 0.1815, 0.1546, 0], ["Ga", "4a", 0.2307, 0.6471, 0.1663], ["Sn", "4a", 0.0215, 0.4469, 0.5256], ["Sn", "4a", 0.0377, 0.0496, 0.297], ["S", "4a", 0.0059, 0.1438, 0.0588], ["S", "4a", 0.0597, 0.6469, 0.2416], ["S", "4a", 0.1736, 0.9802, 0.8157], ["S", "4a", 0.2131, 0.4904, 0.6424], ["S", "4a", 0.228, 0.4956, 0.9799]], "relaxed_in": "r²SCAN", "starting_structure": "a measured one from the Crystallography Open Database"}, "notes_on_the_results": {"notes": ["Band gap with the coupling: 1.92 eV, indirect, from a point near k = (0, 0.17, 0) to a point near k = (0.5, 0.33, 0.04), against 1.98 eV without it. Here k is in the reciprocal axes of the conventional cell.", "Without the coupling, neither edge is a threefold level that lies clear of the other bands, so no split-off energy is given.", "Spins at the valence edge: the band's two branches lie 1.3 meV apart. The edge lies 0.166 Å⁻¹ from Γ, where time reversal makes them meet, and 8.8 meV higher than the band there. That is more than the splitting, so the edge has been moved by something else, and no linear coefficient describes it.", "Spins at the conduction edge: the next level's spin isn't opposed to the edge's. The edge and the nearest level with an opposed spin lie 58 meV apart. The edge lies 0.167 Å⁻¹ from the zone-boundary point k = (0.5, 0.5, 0), where time reversal makes them meet, and 235 meV lower than the band there. That is more than the splitting, so the edge has been moved by something else, and no linear coefficient describes it."]}, "run_times": {"this_calculation": ["r²SCAN+SOC single point with band energies (36 atoms, 12 k-points, with a search for the band edges over many further k-points): 6.4 min on 16 vCPUs (AMD EPYC)."]}}